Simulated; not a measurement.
{"formula": "Zr2Cu3Ga", "space_group": "Fmmm", "property": "optical response and colour of a metal", "method": {"name": "r²SCAN", "program": "dft", "known_error": "In our tests on 21 metals, its reflectance near 633 nm missed the measured one by 4 percentage points in the median, but by 19 to 28 in copper, TiN and AuAl₂, and in an earlier test by 38 in VN."}, "notes": ["The spectrum is that of independent particles, without local fields or spin–orbit coupling. The free electrons' damping isn't calculated, but taken as 0.1 eV. The transitions between bands are smeared by 0.1 eV, and their lifetimes, which would smooth peaks and dips, are left out.", "A reflectance is a flat surface's at normal incidence, and the colour is that of its mirror reflection in daylight. They and ε are means over polarisations. The film is free-standing and has that mean ε, and the sunlight is AM1.5G. The sphere is far smaller than the wavelength, and a value for a range is a mean over photon energy.", "r²SCAN puts the filled d bands of Cu too high, so any transitions from them begin too low, in a true metal by some tenths of an eV.", "The lowest plasmon is taken as the first energy at which ε₁ rises through zero with an ε₂ under 2, or under 5 if that zero is sharp. The strongest peak of energy loss can lie far higher. Over 8 eV ε₁ often grazes zero, so the plasmon can be many eV wide, and another zero could have counted. Its energy hasn't been tested against measurement."], "structure": {"cell": {"a": 6.001, "b": 8.542, "c": 14.799}, "sites": [["Zr", "8f", 0.25, 0.25, 0.25], ["Zr", "8g", 0.2423, 0, 0], ["Cu", "8i", 0, 0, 0.1665], ["Cu", "16m", 0, 0.2505, 0.0831], ["Ga", "8i", 0, 0, 0.3339]], "relaxed_in": "r²SCAN", "starting_structure": "a calculated one from the Alexandria database"}, "values": {"unscreened_plasma_energy_of_free_electrons_eV": 4.29, "least_unscreened_plasma_energy_over_polarisations_eV": 3.1, "polarisation_of_plasmon_and_onset": "along a", "lowest_plasmon_eV": 14.73, "interband_onset_eV": null, "reflectance_percent": {"450 nm": 48, "550 nm": 58, "633 nm": 59, "650 nm": 59}, "permittivity_at_633_nm": {"ε1": -5.2, "ε2": 21}, "interband_ε2": {"0.5 eV": 63, "0.75 eV": 39, "1 eV": 30, "1.25 eV": 27, "1.5 eV": 25, "2 eV": 20, "3 eV": 12, "5 eV": 9.3}, "plasmonic_quality_−ε1/ε2_at_633_nm": 0.25, "colour_CIELAB": {"L*": 80, "a*": -1, "b*": 9, "C*": 9}, "sunlight_absorbed_by_an_opaque_piece_percent": 41, "daylight_through_a_10_nm_film_percent": 27, "width_of_hyperbolic_range_eV": 0.0, "absorption_of_a_small_sphere_in_water_um2_per_um3": {"400 to 700 nm": 16, "700 to 1350 nm": 5.5}, "mean_interband_ε2_from_800_to_2500_nm": 34}, "ground_state": {"method": "r²SCAN", "program": "dft", "energy_above_hull_meV_per_atom": 73, "magnetic_order": "none"}, "notes_on_the_results": {"notes": ["The free electrons' plasma energy is 4.29 eV (6.0 along a, 3.2 along b and 3.1 along c). The plasmon is given for light polarised along a, where the crystal conducts best. With the transitions between bands, the lowest plasmon lies at 14.73 eV, where that polarisation's ε₁ rises through zero and ε₂, with the free electrons' part, is 0.65.", "Up to 8 eV, the mean ε₂ of the transitions between bands has a local peak of 11 at 4.6 eV. For light polarised along a, the ε₂ of the transitions between bands is already over 1 at 0.3 eV, the lowest energy that is looked at, so no onset is given. A clear window, in which it stays under 1 just above the plasmon, is looked for only where the plasmon lies under 5 eV.", "At 633 nm, by axis, ε is −17 + 24i along a, −0.14 + 19i along b and 0.96 + 19i along c. Depending on the polarisation, it reflects 71% along a, 53% along b and 52% along c, a contrast of 19 points.", "The absorption of a small sphere of it in water has no strong, clear peak between 0.5 and 5 eV, but rises to 55 μm² per μm³ by 5 eV. The sphere's plasmon needs ε₁ near −3.5 and a small ε₂.", "From 2.40 eV to 4.81 eV, ε₁ is negative for one polarisation and positive for another, and that is the widest of several such stretches. But to count as hyperbolic it has to be larger in size than ε₂ in both, and no such range is 0.05 eV wide. Within that stretch it comes nearest at 2.88 eV, where ε is −6.4 + 11i along a, 2.6 + 12i along b and 3.2 + 12i along c."]}, "run_times": {"this_property": ["r²SCAN single point with independent-particle optics (12 atoms, 300 k-points, 150-point k-mesh for the optics, 175 bands, k·p interpolation between the k-points): 2.2 min on 4 vCPUs (AMD EPYC)."]}}